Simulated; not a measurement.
{"formula": "NbMnAu2", "space_group": "P4/mmm", "property": "electric field gradients and quadrupole couplings", "method": {"name": "r²SCAN", "program": "dft", "known_error": "These runs use the DFT code's usual PAW data, as the ground state did."}, "notes": ["The gradients are for atoms at rest. Vzz is the tensor's principal value of largest size. A coupling is the size of eQVzz/h, for the isotope's tabulated quadrupole moment Q (Stone, IAEA, INDC(NDS)-0833, 2021).", "Spin–orbit coupling is left out, which can move the gradients at and beside Au. In our tests it moved some heavy elements' by next to nothing, and Bi's in Bi₂Se₃ by over half.", "The gradients are those of the magnetic state, whose order, uneven filling of the orbitals or slight distortion can give a site a gradient or an asymmetry that the structure's symmetry forbids. Where it makes a site's atoms differ, the largest is given. An NQR line leaves out the hyperfine field of that order, which would split it.", "The remaining notes are on the crystal's structure and ground state.", "r²SCAN can give a metal moments that are too large, or that the real one lacks, and can choose the wrong order."], "caution": "Some of these results are doubtful; see the notes after them.", "values": {"sites": {"Nb": {"Vzz_1e21_V_per_m2": 2.74, "asymmetry": 0.0, "isotope": "93Nb", "quadrupole_coupling_size_MHz": 21.2, "highest_NQR_line_MHz": 3.53}, "Mn": {"Vzz_1e21_V_per_m2": 0.38, "asymmetry": 0.0, "isotope": "55Mn", "quadrupole_coupling_size_MHz": 3.04, "highest_NQR_line_MHz": 0.913}, "Au": {"Vzz_1e21_V_per_m2": -9.05, "asymmetry": 0.0, "Vzz_axis": "along c", "isotope": "197Au", "quadrupole_coupling_size_MHz": 120, "highest_NQR_line_MHz": 59.9}}}, "structure": {"cell": {"a": 2.894, "c": 8.035}, "sites": [["Nb", "1a", 0, 0, 0], ["Mn", "1b", 0, 0, 0.5], ["Au", "2h", 0.5, 0.5, 0.2599]], "relaxed_in": "r²SCAN", "starting_structure": "a calculated one from the Alexandria database"}, "ground_state": {"method": "r²SCAN", "program": "dft", "energy_above_hull_meV_per_atom": 67, "magnetic_order": "antiferromagnetic"}, "notes_on_the_results": {"notes": ["By Löwdin's projections in the DFT code, Au's d orbitals hold 9.62 electrons, and dxy + dx²−y² − (dxz + dyz)/2 − dz² is +0.02, with z along the axis of Vzz. These counts move charge from anions to cations, so they compare only between sites with like neighbours, and to about 0.03 electron. A positive imbalance makes Vzz more positive, but uneven p orbitals, which aren't counted, often outweigh it.", "The gradient at Au is less sure than the known error says. Those of linear gold(I) were 11 to 38% too small, and those of square-planar gold(III) up to 1.9 mm/s off, most of all where the measured one is near zero.", "At Nb and Mn, a coarser mesh of k-points may change the gradient by up to a quarter, or by 0.04 × 10²¹ V/m² where it is small."]}, "run_times": {"this_property": ["r²SCAN single point with electric field gradients (8 atoms, 3,087 k-points, spin-polarised): 52 s on 16 vCPUs (Intel Xeon).", "r²SCAN single point with electric field gradients on a coarser k-mesh as a check (8 atoms, 1,600 k-points, spin-polarised): 3.8 min on 4 vCPUs (Intel Xeon).", "r²SCAN single point (8 atoms, 800 k-points, spin-polarised): 82 s on 4 vCPUs (Intel Xeon).", "Together these used 35 vCPU-minutes."]}}